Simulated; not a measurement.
{"formula": "Ba3CaPu2O9", "space_group": "P-3m1", "property": "refractive index and optical absorption", "method": {"name": "r²SCAN by independent particles, moved to HSE06's gap, without excitons, local fields, phonons or spin–orbit coupling", "program": "dft", "known_error": "We have no test on magnets, and in our tests on 54 other crystals with direct gaps over 1.2 eV, it missed the refractive index measured below the gap by 3% on average."}, "notes": ["Spin–orbit coupling, which is left out, splits a partly filled f shell, and may change the gap and this spectrum markedly.", "The onsets share the error of HSE06's gap. We have no test on such magnets, and in our tests on four magnetic dioxides of actinides HSE06 missed the measured gap by 0.3 eV on average.", "The remaining notes are on the crystal's structure and ground state.", "A partly filled 5f shell has several states in r²SCAN, and a calculation can end in one that is up to 0.1 eV per atom above the lowest, with another gap and another ranking of the magnetic orders.", "r²SCAN puts the filled 5f levels of plutonium too high and the empty ones too low, so the real gap may be much wider than r²SCAN's, as it was by 1.5 to 2 eV in our tests of three dioxides.", "r²SCAN can choose the wrong magnetic order, or give one to a crystal that really has none."], "caution": "Some of these results are doubtful; see the notes after them.", "values": {"refractive_index_at_long_wavelengths": 2.03, "electronic_permittivity": 4.13, "refractive_index_at_589_nm": 2.08, "refractive_index_at_589_nm_by_polarisation": {"across c": 2.07, "along c": 2.1}, "birefringence_at_long_wavelengths": 0.026, "birefringence_at_589_nm": 0.029, "abbe_number": 25, "onset_of_direct_absorption_at_1_per_μm_eV": 3.06, "onset_above_band_gap_eV": 0.04, "onset_of_direct_absorption_at_10_per_μm_eV": 4.61, "direct_absorption_at_589_nm_per_μm": 0, "efficiency_of_an_ideal_solar_cell_0.5_μm_thick_by_direct_absorption_percent": 2.2}, "structure": {"cell": {"a": 6.146, "c": 7.536}, "sites": [["Ba", "1a", 0, 0, 0], ["Ba", "2d", "1/3", "2/3", 0.3464], ["Ca", "1b", 0, 0, 0.5], ["Pu", "2d", "1/3", "2/3", 0.8323], ["O", "3e", 0.5, 0, 0], ["O", "6i", 0.1742, 0.8258, 0.675]], "relaxed_in": "r²SCAN", "starting_structure": "a calculated one from the Alexandria database"}, "ground_state": {"method": "r²SCAN", "program": "dft", "energy_above_hull_meV_per_atom": 17, "magnetic_order": "antiferromagnetic"}, "notes_on_the_results": {"notes": ["Every transition is moved up by 1.95 eV, which makes the least direct gap 3.04 eV, as in HSE06. The band gap in HSE06 is 3.02 eV, and without phonons nothing is absorbed between the two.", "The transition across r²SCAN's least direct gap, at M, is forbidden or nearly so: its Kane energy 2|p|²/m is under 0.01 eV. No transition at that point up to 3.0 eV higher has a mean Kane energy of 1 eV.", "Some polarisation reaches 1 per μm at 3.05 eV, but from 3.46 to 3.73 eV none does, and only at 3.81 eV do they all. By axis, it is first reached at 3.05 eV across c and 3.81 eV along c. In between, the strongest absorption falls back to 0.00 per μm, at 3.62 eV.", "Up to 10 eV, the mean ε₂, smoothed by 0.1 eV, has 6 peaks, of which the lowest in energy and the most prominent are 0.63 at 3.9 eV, 4.3 at 5.4 eV, 5.4 at 8.2 eV and 5.8 at 9.5 eV.", "Sunlight (AM1.5G) offers 1.8 mA/cm² above the band gap of 3.02 eV, of which a film 500 nm thick on a mirror, with no reflection at its front, absorbs 0.9. With only the radiative loss of a perfect absorber with that gap, a film's efficiency would be 2.2%. That is as uncertain as the absorption near the edge.", "The shift exceeds the gap that it corrects, so the strength of the absorption near the edge is uncertain. Where that absorption is strong, the index is uncertain too, even at long wavelengths. In a magnet one shift for all transitions is crude, and those within an ion's own shell, which colour many such crystals, are missing. With Pu, spin–orbit coupling could lower the edge by anything from almost nothing to about 1.2 eV, and no value from this spectrum is corrected for that. If p, d or f levels of Pu form a band edge, spin–orbit coupling mixes them, which can brighten a weak or forbidden transition, though not one that parity forbids, and can shrink the spread between polarisations. r²SCAN misplaces the f levels of Pu, so the transitions from or to them are unreliable.", "A weaker band lies below the main absorption, and the onset at 1 per μm may be either's.", "The remaining notes are on the crystal's structure and ground state.", "The ground state's moments on plutonium are the spins alone, without the orbital moments that spin–orbit coupling brings. The real moments on plutonium, and their order, may be quite different, or they may vanish."]}, "run_times": {"this_property": ["HSE06 single point with band energies, 2 runs (15 atoms, 36 k-points, bands at 3 k-points, spin-polarised): 4.0 to 42 min each on 16 vCPUs (Intel Xeon).", "PBEsol+U single point, 2 runs (15 atoms, 18 k-points, spin-polarised): 17 to 24 s each on 4 vCPUs (Intel Xeon).", "PBEsol+U search for the lowest filling of the orbitals (15 atoms, 18 k-points, spin-polarised, light settings): 2.9 min on 4 vCPUs (Intel Xeon).", "r²SCAN single point with independent-particle optics, 2 runs (15 atoms, 144 k-points, spin-polarised): 1.9 min (1 k-point for the optics, 65 empty bands) and 29 min (95 empty bands, k·p interpolation between the k-points) on 4 vCPUs (Intel Xeon).", "Together these used 15 vCPU-hours."]}}